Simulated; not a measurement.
{"formula": "YFe2Ga3", "space_group": "Cmcm", "property": "magnetic ground state among collinear orders", "method": {"name": "r²SCAN", "program": "dft", "known_error": "On metals of V to Ni other than oxides and halides in our tests, it told rightly whether a magnet has a net moment or is an antiferromagnet in 82 of 96, made strong magnets' net moments 14% too large on average, and gave moments to 13 of 22 that have no magnetic order. Its competing phases and elements may have used any of our builds. Put on one zero, their energies agreed within 0.13 meV per atom in nine of ten, but about one magnetic run in fifty ended in another state."}, "notes": ["The moments are spins alone, and a site's is that within a sphere whose radius is about 0.4 of its atom's shortest bond.", "A label such as Ga2 counts that element's sites, in the structure's order.", "r²SCAN puts the magnetic metals Cr, Fe and Co too low in energy beside many of their compounds, so one that has been made can seem unstable, most of all where that element is among its competing phases.", "Plain r²SCAN's moments in the antiferromagnetic metals that we tested were about right where the measured ones are large, but 1 to 2 μB too high where those are about 2 μB or less. Plain r²SCAN also gives moments, small or large, to many metals that have no magnetic order."], "caution": "Some of these results are doubtful; see the notes after them.", "structure": {"cell": {"a": 9.644, "b": 8.209, "c": 5.052}, "sites": [["Y", "4c", 0, 0.1805, 0.25], ["Fe", "8e", 0.2809, 0, 0], ["Ga", "4c", 0, 0.5572, 0.25], ["Ga", "8g", 0.1889, 0.7724, 0.25]], "relaxed_in": "r²SCAN", "starting_structure": "a calculated one from the Alexandria database"}, "values": {"magnetic_order": "antiferromagnetic", "kind_of_order_is_decided_in_this_method": true, "net_moment_μB_per_formula_unit": 0.0, "site_moments_μB": {"Fe": [2.44, -2.44], "Ga2": [0.05, -0.05, 0.0]}, "list_of_orders": [{"order": "the ground state's order (spins opposed in none of the Fe–Fe pairs at 2.51 Å, half at 4.15 Å and all at 4.31 Å)", "energy_meV_per_magnetic_atom": -13.7}, {"order": "spins opposed in none of the Fe–Fe pairs at 2.51 Å, all at 4.15 Å and all at 4.31 Å", "energy_meV_per_magnetic_atom": -4.3}, {"order": "spins opposed in none of the Fe–Fe pairs at 2.51 Å, all at 4.15 Å and none at 4.31 Å", "energy_meV_per_magnetic_atom": -0.7}, {"order": "parallel spins", "energy_meV_per_magnetic_atom": 0}, {"order": "spins opposed in all of the Fe–Fe pairs at 2.51 Å, all at 4.15 Å and all at 4.31 Å", "energy_meV_per_magnetic_atom": 162}]}, "ground_state": {"method": "r²SCAN", "program": "dft", "energy_above_hull_meV_per_atom": 127}, "notes_on_the_results": {"notes": ["By their coarse meshes of k-points, the list's energies can be several meV off.", "Spins are parallel out to 2.53 Å, and opposed in half of the Fe–Fe pairs at 4.15 Å and in all at 4.23 Å. The spins form (110) layers 2.7 to 3.5 Å apart, two up and two down.", "This is the lowest state found from 23 collinear starts. The list's distances and energies, per Fe, are from rougher runs with fewer k-points, on the structure relaxed from parallel spins. With the two compared states relaxed and with the full k-points, this state lies 32 meV per Fe below parallel spins. The list leaves out further states, from +0.6 up.", "In its magnetic order, a distortion shifts atoms by up to 0.02 Å, which is averaged out in the structure that is given."]}}